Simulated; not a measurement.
{"formula": "Ba3Sc4O9", "space_group": "R-3m", "property": "Bader charges", "method": {"name": "r²SCAN, with Bader's analysis of the density", "program": "our DFT code", "known_error": "In our tests on over 100 crystals, our DFT code's and VASP's mean charges of an element differed by 0.01 e in the median, and by about 0.3 e at most, in perchlorates, where our DFT code's match a calculation with all the electrons."}, "notes": ["Sites are numbered by element in the order of the structure's list, and are given only where an element's atoms differ by 0.05 e or more.", "A Bader charge is not an oxidation state: in a salt it's usually smaller, and in an alloy it also counts how the atoms share the space.", "Our own script averages the atoms' charges, and gives any maximum of the density on a bond between two like atoms of a non-metal or metalloid to those atoms.", "The remaining notes are on the crystal's structure and ground state.", "The gap in r²SCAN is typically 20 to 30% too narrow, by our tests."], "structure": {"cell": {"a": 5.789, "c": 23.818}, "sites": [["Ba", "3a", 0, 0, 0], ["Ba", "6c", 0, 0, 0.4211], ["Sc", "6c", 0, 0, 0.1578], ["Sc", "6c", 0, 0, 0.2821], ["O", "9e", 0.5, 0, 0], ["O", "18h", 0.1614, 0.8386, 0.7769]], "relaxed_in": "r²SCAN", "starting_structure": "a calculated one, made by putting other elements into a structure from the Materials Project or the Crystallography Open Database and relaxing it with the learned potential PET-OMat"}, "values": {"mean_charges_e": {"Ba": 1.53, "Sc": 2.05, "O": -1.42}, "charges_of_unlike_sites_e": {"Ba1": 1.57, "Ba2": 1.51}, "mean_basin_volumes_Å3": {"Ba": 23.3, "Sc": 8.5, "O": 14.0}}, "ground_state": {"method": "r²SCAN", "program": "our DFT code", "energy_above_hull_meV_per_atom": 0, "magnetic_order": "none"}, "run_times": {"this_property": ["Our DFT code, r²SCAN single point with Bader charges (16 atoms, 196 k-points): 13 s on 4 vCPUs (AMD EPYC)."]}}